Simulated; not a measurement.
{"material": "amorphous Hf₅₂Zr₂₄Ta₁₅Al₉ oxide", "nominal_atomic_percent": {"Al": 2.97, "Hf": 17.16, "O": 67.0, "Ta": 4.95, "Zr": 7.92}, "how_its_cells_were_made": "The learned potential PET-MAD-S 1.6 cooled 6 melts of about 100 atoms (starting temperature 4400 to 4500 K) at 96 to 99 K/ps, with its pressure corrected to DFT's, to 45% of their starting temperature, and then to 300 K in a few ps. VASP, in r²SCAN+rVV10 without spin, then relaxed each glass's atoms and volume at 0 K. Springs kept the hot anions from pairing. So fast a quench leaves more disorder than a real glass has, and the composition may really crystallise or unmix.", "cells": 6, "density": {"method": "The volume that VASP's r²SCAN+rVV10 gave after the learned potential's quench.", "known_error": "It was 4% from the measured density (root mean square) in 45 oxide glasses and dense films.", "g_per_cm3": 7.86}, "thermal_conductivity": {"method": "Calculated by the harmonic theory of Allen and Feldman, in r²SCAN+rVV10 without spin, by our plane-wave PAW DFT code. That relaxed each cell's atoms again at its volume, to 0.003 eV/Å, and found its force constants by perturbation theory, at 500 eV and Γ. They were interpolated to 4×4×4 wavevectors, with the long-ranged forces of the Born charges. A mode's diffusivity sums its couplings to the others by the heat flux, and we gave that sum's delta function a Gaussian's standard deviation of 1.1 to 1.2 meV, which is four spacings of the lower half of the modes. The modes have Bose–Einstein statistics, and the structure is frozen at every temperature. Anharmonicity, the long free paths of sound waves, any electrons' heat and a film's interfaces are left out.", "known_error": "It usually reads low, and it failed its check on films. For about 55 bulk oxide glasses at room temperature, it gave a median 0.8 of the measured value, and 0.65 to 1.1 for eight in ten. About a quarter of those were measured as diffusivities, which we multiplied by our own heat capacities. For 19 oxide and nitride films the median was 0.8 too, but that range was 0.5 to 1.6, and it predicted the changes between one laboratory's films no better than assuming none. In–Zn and In–Ga–Zn oxides read 0.45 to 0.75, and no oxide of Hf or Zr could be checked. Other temperatures are nearly unchecked, and the cold values can be much lower still, as Si₃N₄'s was at 100 K.", "numerical_tests": "In tests on three to fourteen oxide cells each, other k-points, a higher cutoff or HSE06 moved the value at 300 K by under 2%. Twice the atoms moved Al₂O₃'s by 2%, and SiO₂'s by −1 ± 8%. VASP's force constants, with our own sum, agreed within 3% in two cells.", "at_300_k_w_per_m_k": 0.862, "its_standard_error_over_the_cells": 0.01, "by_cell_at_300_k_w_per_m_k": {"1": 0.853, "2": 0.889, "3": 0.83, "4": 0.885, "5": 0.837, "6": 0.879}, "thermal_diffusivity_at_300_k_mm2_per_s": 0.343, "by_temperature_w_per_m_k": {"100 K": 0.411, "150 K": 0.578, "200 K": 0.704, "250 K": 0.796, "300 K": 0.862, "400 K": 0.946, "500 K": 0.993, "600 K": 1.02}}, "minimum_thermal_conductivity": {"method": "Cahill and Pohl's formula, for comparison, with the speeds of sound from Voigt's averages of VASP's r²SCAN+rVV10 elastic constants. For those a learned potential proposed how the ions follow a strain.", "known_error": "For about 75 oxides and nitrides, the value at 300 K was a median 1.0 times the measured one, and 0.7 to 1.6 for eight in ten. Such cells' Young's moduli average about a fifth under the measured ones, so the speeds are probably a tenth low.", "longitudinal_and_transverse_speeds_km_per_s": [5.02, 2.68], "at_300_k_w_per_m_k": 0.97, "at_high_temperature_w_per_m_k": 1.1}, "thermodynamics": {"method": "Our harmonic sums over the same r²SCAN+rVV10 modes of our DFT code, at constant volume.", "known_error": "They weren't checked against measurements. They leave out anharmonicity, expansion, the glass transition and the configurational entropy.", "heat_capacity_j_per_g_k": {"100 K": 0.13, "150 K": 0.197, "200 K": 0.25, "250 K": 0.29, "300 K": 0.32, "400 K": 0.358, "500 K": 0.38, "600 K": 0.393}, "vibrational_entropy_at_300_k_j_per_k_and_mole_of_atoms": 19.4, "zero_point_energy_mev_per_atom": 70.0}, "vibrations": {"method": "Our sums over the same harmonic r²SCAN+rVV10 modes and Allen–Feldman diffusivities of our DFT code, with the cells pooled. A participation ratio is 1 where all atoms share a mode's energy equally.", "known_error": "They weren't checked against measurements. In four cells of various glasses, VASP's wavenumbers agreed within about 5 cm⁻¹ (root mean square). So small a cell describes the lowest band poorly, and overstates a localised mode's participation ratio.", "columns": ["per cent of the modes", "their mean diffusivity in mm²/s", "per cent of the conductivity at 300 K", "their mean participation ratio at Γ", "per cent of the infrared intensity at Γ, by the Born charges of every cell"], "by_wavenumber_per_cm": {"0 to 50": [1.5, 0.867, 5.2, 0.17, 0.1], "50 to 100": [7.4, 0.485, 13.9, 0.22, 0.8], "100 to 150": [9.4, 0.392, 14.0, 0.26, 1.7], "150 to 200": [8.5, 0.353, 11.0, 0.34, 3.3], "200 to 250": [8.2, 0.308, 9.0, 0.37, 6.8], "250 to 300": [7.6, 0.299, 7.7, 0.38, 10.3], "300 to 350": [7.2, 0.31, 7.1, 0.38, 13.6], "350 to 400": [7.0, 0.319, 6.7, 0.37, 11.2], "400 to 450": [7.2, 0.305, 6.1, 0.35, 10.7], "450 to 500": [6.6, 0.289, 4.9, 0.33, 9.2], "500 to 550": [6.3, 0.278, 4.2, 0.3, 7.7], "550 to 600": [5.3, 0.277, 3.2, 0.28, 6.7], "600 to 650": [4.3, 0.29, 2.4, 0.28, 5.7], "650 to 700": [3.2, 0.29, 1.6, 0.27, 3.3], "700 to 750": [3.5, 0.271, 1.5, 0.26, 2.9], "750 to 800": [2.7, 0.232, 0.9, 0.19, 2.1], "800 to 850": [1.9, 0.164, 0.4, 0.12, 1.6], "850 to 900": [1.3, 0.124, 0.2, 0.08, 1.1], "900 to 950": [0.4, 0.031, 0.0, 0.04, 0.4], "950 to 1000": [0.3, 0.087, 0.0, 0.02, 0.7]}}, "dielectric_response": {"method": "Perturbation theory in r²SCAN+rVV10 by our DFT code, on a shifted 2×2×2 mesh, with the ions' part from the harmonic modes at Γ. One soft mode can dominate that part in a cell, so these are medians over every cell.", "known_error": "These weren't themselves checked against measurements. In 356 oxide cells both constants were a median 2% above those of a method in VASP, whose static constant erred by about 25% against measured oxides. That one was 1.6 to 1.8 times too high for five of nine films with much La or Zr, and only 0.4 to 0.6 of the four highest measured constants, those of Nb₂O₅, SrTa₂O₆, LaLuO₃ and a bismuth borate.", "electronic_dielectric_constant": 4.42, "static_dielectric_constant": 21.8, "mean_born_charges_e": {"Al": 3.15, "Hf": 5.1, "O": -2.48, "Ta": 5.89, "Zr": 5.12}}, "run_times": ["r²SCAN+rVV10 relaxation, perturbation theory with a field and Allen–Feldman sums in our DFT code, 6 runs (100 to 103 atoms): 684 to 976 s each on 16 vCPUs (AMD EPYC)."]}